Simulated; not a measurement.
{"fragment": "I", "formula": "I", "face": "RhAl(110)", "about": "Part of a network of reactions for the thermal atomic layer deposition of RhAl on itself. The slab was cut from the crystal at rev-vdW-DF2's lattice (a = 2.990 Å), and is 6.4 Å thick, with its lowest 50% of atoms held and Al and Rh outermost. In rev-vdW-DF2 it had the lowest surface energy of 8 endings of 5 low-index faces that aren't polar, each in its smallest cell, at chemical potentials midway between those of the film's equilibria with its two neighbouring solids. In rev-vdW-DF2's tests of this slab with Cl, CO and an adatom, a finer k-mesh than the energies' moved an energy of adsorption by up to 0.04 eV (2.3%), a wider cell (where the site was the same) by 0.009 eV (0.5%), and more held layers by 0.06 eV (3.7%), where the percentages are of those energies' mean size.", "method": "Plane-wave PAW DFT. rev-vdW-DF2 made the structures and vibrations, from starts that learned potentials proposed, and r²SCAN+rVV10, optB88-vdW and RPBE are single points on those structures. optB88-vdW is close kin to rev-vdW-DF2, so their agreement shows little, and RPBE has no dispersion, so it binds large fragments too weakly. A star marks what is adsorbed. Each fragment is alone in its cell on a clean face, where a film that grows is crowded and rough. Energies are electronic, with no zero-point energy unless they say so. The slab is Al32Rh32, with its lowest 32 atoms held, in a cell of 1.01 nm² by 22.5 Å, with a dipole correction. Its k-mesh is 2×2 shifted for structures and 3×3 for energies, which are extrapolated from a Gaussian smearing of 0.2 eV. Each energy had a search for lower electronic states. rev-vdW-DF2's also tested for a magnet, and the other methods have spin only where it found one. Free molecules and solids were relaxed in rev-vdW-DF2 too, in cells and meshes of their own, and each method has one cutoff for them and the slab. Atoms count as bonded within 1.22 times the sum of their covalent radii plus 0.1 Å, and hollows of different stacking aren't told apart. Wavenumbers are with the slab held still, so by the reduced mass the stretch of a bond to one of its atoms is too low, by up to about half where that atom is much the lighter.", "search": "The learned potential PET-MAD relaxed 32 starts, which were made by docking it at random sites. Another learned potential relaxed 48 more starts. DFT relaxed 2 of the proposed structures.", "known_errors": ["Against 9 binding energies of H, O and small molecules on Ru, Rh and Ir, derived from measurements, the mean absolute error was 0.33 eV (29% of the mean size) in rev-vdW-DF2, 0.49 (43%) in r²SCAN+rVV10, 0.33 (29%) in optB88-vdW and 0.29 (25%) in RPBE. In rev-vdW-DF2, all of them were too strong. RPBE's error is mostly that of NH₃ and two alkanes, which it binds too weakly or not at all. In rev-vdW-DF2, 7 differences between them of over 0.2 eV (0.61 on average) were 25% off, and 100% had the right sign. So rev-vdW-DF2 missed our pass mark (0.2 eV and 25%, with differences under 50% off and 85% right in sign). Trends between faces are barely tested. No measured case had a halogen, a precursor or a large ligand, or was on Mo or a compound.", "A random 75 early fragments were searched again, about three times as hard and from another seed. In rev-vdW-DF2 that found a state over 0.1 eV lower (3% of a mean formation energy) in 6 of them, by at most 0.8 eV. The larger ones among them had had about 50 to 65 starts on PET-MAD, where later ones have 112."], "adsorption_energy_eV": {"reaction": "I(g) → I*", "unpaired_electrons_in_the_gas": 1, "rev-vdW-DF2": -3.13, "r²SCAN+rVV10": -3.28, "optB88-vdW": -3.07, "RPBE": -2.54, "range": "0.74 eV, 25% of their mean size (0.21 eV without RPBE)", "signs": "agree"}, "formation_energy_eV": {"reaction": "HI(g) → I* + 0.5 H2(g)", "rev-vdW-DF2": -2.0, "r²SCAN+rVV10": -2.19, "optB88-vdW": -1.99, "RPBE": -1.5, "range": "0.69 eV, 36% of their mean size (0.20 eV without RPBE)", "signs": "agree"}, "desorption": {"about": "Whole, by detailed balance with an ideal gas, assuming that every collision sticks with no barrier, on 15 sites a nm². It may react sooner. The adsorbate's atoms vibrate harmonically on a rigid slab, with imaginary modes and those under 50 cm⁻¹ raised to that, which understates the entropy of what is loosely bound.", "°C": [200, 300, 400], "rev-vdW-DF2_zero_point_change_on_adsorbing_eV": 0.01, "free_energy_of_adsorption_at_10_Pa_eV": {"rev-vdW-DF2": [-2.14, -1.93, -1.73], "r²SCAN+rVV10": [-2.29, -2.08, -1.88], "optB88-vdW": [-2.07, -1.87, -1.67], "RPBE": [-1.55, -1.34, -1.14]}, "log10_rate_constant_per_s": {"rev-vdW-DF2": [-18.9, -13.2, -9.2], "r²SCAN+rVV10": [-20.5, -14.5, -10.3], "optB88-vdW": [-18.2, -12.6, -8.7], "RPBE": [-12.6, -8.0, -4.7], "range": [7.9, 6.5, 5.6], "range_without_RPBE": [2.3, 1.9, 1.6]}}, "in_rev-vdW-DF2": {"bonded": "I to 1 Al and 2 Rh", "bonds_to_the_slab_Å": {"I1–Rh(s)": [2.79, 2.79], "I1–Al(s)": [2.96]}, "bader_charge_e": -0.3, "work_function_eV": {"clean": 5.05, "with_it": 4.95}, "d_band_centre_of_the_bonded_atoms_when_clean_eV": -1.61, "largest_move_of_a_slab_atom_Å": 0.1, "wavenumbers_cm-1": "30 61 114", "poses_and_their_eV_above_it_on_the_structures_mesh": [["I to 1 Al and 2 Rh", 0.0], ["I to 2 Al and 1 Rh", 0.31]], "structure_Å": "I1 0.00 0.00 2.23; Al(s) 1.58 -1.12 -0.02; Rh(s) 0.60 1.35 -0.13; Rh(s) -1.08 -1.02 -0.13"}, "run_times": ["a search for a fragment's poses with the learned potential PET-MAD (65 atoms): 32 s on 16 vCPUs (AMD EPYC).", "relaxations with a learned potential, and not DFT (65 atoms): 3 s on one shared H100.", "rev-vdW-DF2 relaxation of a slab, 3 runs (64 to 65 atoms): 21 to 52 s each on 16 vCPUs (AMD EPYC, Intel Xeon).", "rev-vdW-DF2 single point on a slab, with a search for lower electronic states, 3 runs (64 to 65 atoms): 12 to 341 s each on 16 vCPUs (AMD EPYC).", "r²SCAN+rVV10 single point on a slab, with a search for lower electronic states, 2 runs (64 to 65 atoms): 55 to 64 s each on 16 vCPUs (AMD EPYC).", "optB88-vdW single point on a slab, with a search for lower electronic states, 2 runs (64 to 65 atoms): 19 to 33 s each on 16 vCPUs (AMD EPYC, Intel Xeon).", "RPBE single point on a slab, with a search for lower electronic states, 2 runs (64 to 65 atoms): 16 to 20 s each on 16 vCPUs (AMD EPYC).", "rev-vdW-DF2 force constants of an adsorbate by finite differences in the DFT code (65 atoms): 48 s on 16 vCPUs (AMD EPYC)."]}